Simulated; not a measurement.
{"formula": "Cu4AuZn3", "space_group": "Pmma", "property": "orbital make-up of the electronic states", "method": {"name": "r²SCAN, with Löwdin's projections of the states", "program": "our DFT code", "known_error": "In our tests on 61 crystals, our DFT code and VASP agreed within 0.05 eV on a centre and 1 point on a share nine times in ten, but another choice of orbitals often changes a share by 10 to 60% of itself, and typically moves a centre by 0.1 eV, or by 0.3 for an early metal's d and 0.7 for a metal's p."}, "notes": ["Our DFT code projects the states on free atoms' orbitals, made orthogonal by Löwdin's method, and our own script averages over energy, so counts and shares are approximate.", "A shell's centre is the mean energy of the middle 80% of its filled states, over all its element's atoms, and its marks are the means around their 10% and 90% points. Its count includes its share of the bonds, so a formally empty shell has one too.", "In our tests against measurement (in arXiv:1505.05245 and arXiv:2007.11150), r²SCAN put the d states of Zn and Cd 1.6 to 3.2 eV too high.", "Energies are from the Fermi level, and states are counted down to −12 eV, or −17 for Zn 3d. A shell may have gaps between its marks, so its centre is a mean and needn't be a level. Weight in a distant band can pull a mark far out, and the centre too.", "Densities of states are of both spins, and are converged to about 5%, except beside narrow peaks and in dips. Those at the Fermi level are averaged over about 0.1 eV, so beside a steep edge they take in its tail.", "These states are calculated without spin–orbit coupling, which would split Au 5d."], "caution": "Some of these results are doubtful; see the notes after them.", "structure": {"cell": {"a": 8.559, "b": 5.499, "c": 4.43}, "sites": [["Cu", "4g", 0, 0.2627, 0], ["Cu", "4k", 0.25, 0.2624, 0.3577], ["Au", "2c", 0, 0, 0.5], ["Zn", "2d", 0, 0.5, 0.5], ["Zn", "2e", 0.25, 0, 0.8799], ["Zn", "2f", 0.25, 0.5, 0.8668]], "relaxed_in": "r²SCAN", "starting_structure": "a calculated one from the Alexandria database"}, "values": {"filled_shells": {"Cu 3d": {"electrons_per_atom": 9.8, "centre_eV": -3.17, "lower_mark_eV": -4.6, "upper_mark_eV": -2.3}, "Au 5d": {"electrons_per_atom": 9.8, "centre_eV": -5.24, "lower_mark_eV": -6.8, "upper_mark_eV": -2.7}, "Zn 3d": {"electrons_per_atom": 10.0, "centre_eV": -7.75, "lower_mark_eV": -8.1, "upper_mark_eV": -7.0}}, "states_at_the_fermi_level_per_eV_per_atom": 0.26, "mean_states_per_eV_per_atom_in_ranges_from_the_fermi_level": {"−1.5 to 0 eV": 0.31, "−0.3 to 0 eV": 0.28, "0 to 0.3 eV": 0.27, "0 to 1.5 eV": 0.24}, "shares_at_the_fermi_level_percent": {"Cu 3d": 15, "Au 5d": 3, "Zn 3d": 1, "the rest": 80}, "states_at_the_fermi_level_per_eV_per_atom_of_its_element": {"Cu 3d": 0.081, "Au 5d": 0.071, "Zn 3d": 0.007}}, "ground_state": {"method": "r²SCAN", "program": "our DFT code", "energy_above_hull_meV_per_atom": 19, "magnetic_order": "none"}, "notes_on_the_results": {"notes": ["Within 1.5 eV of the Fermi level the density of states, per eV and atom and averaged over about 0.1 eV, is highest (0.37) at −1.20 eV. Within 1.5 eV of the Fermi level it is lowest (0.20) at the upper end of that range.", "The rest of the states lies in shells that aren't named, such as most elements' outer s, or in no orbital, as between the atoms. At the Fermi level it is so large that the named shells are a poor description. Most metals' empty p shells aren't projected on, so their neighbours' counts and shares take in part of that weight."]}, "run_times": {"this_property": ["Our DFT code, r²SCAN single point with density of states (16 atoms, 224 k-points, 1,440-point k-mesh for the density of states): 54 s on 16 vCPUs (AMD EPYC)."]}}